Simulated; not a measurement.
{"formula": "CaMgB2O5", "space_group": "P2_1/c", "property": "elastic stiffness", "method": {"name": "r²SCAN, from the stresses under strains of about 1% with the atoms relaxed, at 0 K", "program": "dft", "known_error": "In our tests of r²SCAN on semiconductors and insulators without moments, the bulk modulus was typically 6% from the measured one (167 crystals), and the shear modulus 4%, mostly too high (57)."}, "notes": ["The constants are the independent ones, in Voigt's notation, with x along a and y in the plane of a and b.", "The first three moduli are a polycrystal's, as Hill's means of Reuss's and Voigt's bounds, and they give the sound speeds and the Debye temperature. The hydrostatic bulk modulus is a single crystal's, in the limit of zero pressure. The minimum conductivity is Cahill's estimate of what vibrations alone would carry in the same solid fully disordered, at high temperature, and isn't the crystal's.", "An elastically stable crystal can still have unstable vibrations.", "The remaining notes are on the crystal's structure and ground state.", "The gap in r²SCAN is typically 20 to 30% too narrow, by our tests."], "values": {"bulk_modulus_GPa": 111, "shear_modulus_GPa": 60.9, "young_modulus_GPa": 155, "poisson_ratio": 0.27, "elastically_stable": true, "elastic_constants_GPa": {"C11": 259, "C12": 61.1, "C13": 101, "C22": 176, "C23": 47.1, "C33": 190, "C44": 39.4, "C55": 86.2, "C66": 55.1, "C15": 21.7, "C25": 6.6, "C35": 24.3, "C46": 0.3}, "density_g_per_cm3": 3.01, "hydrostatic_bulk_modulus_GPa": 106, "bulk_modulus_bounds_GPa": [106, 116], "shear_modulus_bounds_GPa": [58.1, 63.8], "universal_anisotropy_index": 0.59, "bulk_over_shear_modulus": 1.82, "young_moduli_along_x_y_z_GPa": [196, 158, 144], "linear_compressibilities_along_x_y_z_per_TPa": [1.6, 4.24, 3.58], "longitudinal_sound_speed_km_per_s": 7.99, "transverse_sound_speed_km_per_s": 4.5, "mean_sound_speed_km_per_s": 5.0, "debye_temperature_K": 688, "minimum_lattice_thermal_conductivity_W_per_m_K": 2.0}, "structure": {"cell": {"a": 12.314, "b": 11.057, "c": 5.485, "beta": 101.57}, "sites": [["Ca", "4e", 0.0904, 0.127, 0.1541], ["Ca", "4e", 0.4067, 0.6185, 0.3708], ["Mg", "4e", 0.2376, 0.6277, 0.748], ["Mg", "4e", 0.2638, 0.1275, 0.7539], ["B", "4e", 0.011, 0.6199, 0.8525], ["B", "4e", 0.174, 0.6246, 0.2019], ["B", "4e", 0.3271, 0.1171, 0.2894], ["B", "4e", 0.4909, 0.1243, 0.6267], ["O", "4e", 0.0582, 0.6287, 0.1098], ["O", "4e", 0.07, 0.5827, 0.6836], ["O", "4e", 0.0957, 0.1578, 0.7143], ["O", "4e", 0.2186, 0.6984, 0.394], ["O", "4e", 0.2394, 0.5495, 0.0966], ["O", "4e", 0.2689, 0.1964, 0.4038], ["O", "4e", 0.2741, 0.0442, 0.1017], ["O", "4e", 0.4044, 0.6684, 0.8157], ["O", "4e", 0.4328, 0.094, 0.8032], ["O", "4e", 0.4428, 0.1106, 0.37]], "relaxed_in": "r²SCAN", "starting_structure": "a measured one from the Crystallography Open Database"}, "ground_state": {"method": "r²SCAN", "program": "dft", "energy_above_hull_meV_per_atom": 0, "magnetic_order": "none"}, "run_times": {"this_property": ["r²SCAN relaxation in a fixed cell for the elastic constants, 3 runs (72 atoms, 32 k-points, 6 steps): 5 s each on one H100 GPU, summing to 16 s.", "r²SCAN relaxation in a fixed cell for the elastic constants, 6 runs (72 atoms, 32 k-points): from 44 s (3 steps) to 2.5 min (5 steps) on 16 vCPUs, summing to 9.5 min.", "Together these used 2.5 vCPU-hours and 16 s of an H100."]}}